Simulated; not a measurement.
{"formula": "VOF2", "space_group": "Cc", "property": "relaxed structure and formation energy", "method": {"name": "r²SCAN+U (U = 1 eV on V)", "program": "dft", "known_error": "On oxides and halides with a U in our tests, it missed measured formation enthalpies by 0.03 eV per atom and volumes by 1% on average. Its competing phases and elements may have used any of our builds. Put on one zero, their energies agreed within 0.13 meV per atom in nine of ten, but about one magnetic run in fifty ended in another state."}, "notes": ["DFT took every step of the relaxation. No distortion of lower symmetry was looked for, except any that an order of spins or orbitals brings, so the crystal may be unstable against one.", "The hull is built from a list of measured and predicted phases of these elements, in the same method. Most of those were relaxed by a learned potential and then loosely by DFT, which in a few left the potential's cell as it was.", "The energies of the metals with a U, and of O₂, F₂ and Cl₂, each have a shift that is fitted to measured formation enthalpies.", "In our tests on fluorides of Cr and Co, the method favoured the metal's higher valence by about 0.2 eV per metal atom, which bears on the energy above the hull.", "A label such as F1 counts that element's sites, in the structure's order.", "The formation energy is relative to V's fitted energy, O₂'s fitted energy and F₂'s fitted energy.", "The relaxed crystal is itself among the listed phases, one from the Materials Project.", "Its gap is called direct or indirect in the zone of the magnetic cell, which is twice as large as the crystal's primitive cell and folds its bands.", "In our tests on five chlorides and bromides, the gap in r²SCAN with a U was up to 1.5 eV too narrow. We have tested no fluoride, whose gap may be several eV too narrow.", "r²SCAN+U can choose the wrong magnetic order, or give one to a crystal that really has none.", "A U can give moments to a compound with one d electron that really has none, as it does the metal SrVO₃, and VO₂, whose ions really pair."], "caution": "Some of these results are doubtful; see the notes after them.", "values": {"formation_energy_eV_per_atom": -2.85, "energy_above_hull_meV_per_atom": 30, "band_gap_eV": 1.94, "gap_is_direct": false, "least_direct_gap_eV": 1.99, "density_g_per_cm3": 3.46, "volume_Å3_per_atom": 12.57, "magnetic_order": "antiferromagnetic", "kind_of_order_is_decided_in_this_method": true, "net_moment_μB_per_formula_unit": 0.0, "dimensions_of_bonding": 3, "is_polar": true, "nearest_neighbours_Å": {"V–O": 1.61, "V–F": 1.94}, "neighbours": {"V": "2 O at 1.61 and 2.16 Å and 4 F at 1.94 Å [VO₂F₄ octahedron, uneven bonds, angles 81 to 99°]", "O": "2 V at 1.61 and 2.16 Å (157° apart)", "F1": "2 V at 1.94 Å (152° apart)", "F2": "2 V at 1.94 Å (138° apart)"}, "shortest_distances_of_other_pairs_Å": {"V–V": 3.62}, "lowest_mixture_of_other_formulas": [{"formula": "V4O5F7", "space_group": "P1", "share_of_atoms": 0.5, "formation_energy_eV_per_atom": -2.772, "structure_is_from": "the Materials Project"}, {"formula": "V4O3F9", "space_group": "P1", "share_of_atoms": 0.5, "formation_energy_eV_per_atom": -2.96, "structure_is_from": "the Materials Project"}], "energy_above_that_mixture_meV_per_atom": 15}, "measured": ["Measured on VOF2 (phase not stated): density 3.396 g/cm³ (293 K, pycnometry)."], "structure": {"cell": {"a": 8.864, "b": 5.154, "c": 5.286, "beta": 123.59}, "sites": [["V", "4a", 0, 0.2402, 0], ["O", "4a", 0.2131, 0.1778, 0.2161], ["F", "4a", 0.0024, 0.4365, 0.6895], ["F", "4a", 0.4233, 0.4419, 0.732]], "relaxed_in": "r²SCAN+U (U = 1 eV on V)", "before_relaxation": {"source": "a calculated one from the Materials Project", "space_group": "Cc", "cell": {"a": 8.828, "b": 5.159, "c": 5.285, "beta": 123.71}, "sites": [["V", "4a", 0, 0.2406, 0], ["O", "4a", 0.2174, 0.1779, 0.2205], ["F", "4a", 0.0054, 0.4374, 0.6938], ["F", "4a", 0.4251, 0.4401, 0.7363]]}}, "notes_on_the_results": {"notes": ["Through its 2 O and 4 F, V shares corners with 6 V (V–F/O–V 138 to 157°).", "The strongest bonds, judged by their lengths, form a three-dimensional network, which would be layers without the V–O bonds of 2.16 Å or more.", "The crystal lies 30 meV per atom above another structure of this formula, one from our own calculations in space group Cc too but with its atoms arranged differently. That structure has a formation energy of −2.880 eV per atom and 12.3 Å³ per atom, and is listed with 8 atoms in its primitive cell. On its own mesh of k-points, that structure's gap is 1.3 eV in r²SCAN+U (a full calculation may find another magnetic order, and a gap that differs by about 1 eV).", "Occupations of the d shells' natural orbitals, out of 1 for each spin, with U = 1 eV on V: V, majority 0.99, 0.35, 0.29, 0.28, 0.19 and minority 0.31, 0.22, 0.21, 0.19, 0.08.", "The electrons with a U may settle in several states, and this is the lowest that a search found in this cell."]}, "run_times": {"relaxation_and_ground_state": ["r²SCAN+U single point, 10 runs (spin-polarised): from 4 s (16 atoms, 24 k-points, light settings) to 76 s (8 atoms, 384 k-points) on 4 vCPUs, summing to 3.1 min.", "r²SCAN+U single point, 4 runs (spin-polarised): from 12 s (8 atoms, 392 k-points) to 16 s (8 atoms, 384 k-points) on 16 vCPUs (AMD EPYC), summing to 59 s.", "r²SCAN+U search for the lowest filling of the orbitals, 4 runs (spin-polarised, light settings): from 7 s (16 atoms, 18 k-points) to 26 s (8 atoms, 3×3×3 k-mesh) on 4 vCPUs, summing to 55 s.", "r²SCAN+U relaxation, 3 runs (8 atoms, spin-polarised): from 22 s (4×4×4 k-mesh, 5 steps) to 40 s (96 k-points, 7 steps) on 4 vCPUs (Intel Xeon), summing to 90 s.", "r²SCAN+U single point, 16 runs (light settings): from 4 s (8 atoms, 96 k-points) to 9 s (16 atoms, 48 k-points, spin-polarised) on 4 vCPUs (AMD EPYC), summing to 1.8 min.", "r²SCAN+U single point, 10 runs (16 atoms, spin-polarised, light settings): from 7 s (48 k-points) to 11 s (64 k-points) on 16 vCPUs (Intel Xeon), summing to 93 s.", "r²SCAN+U single point with band energies (16 atoms, 192 k-points, bands at 120 k-points, spin-polarised): 4 s on one H100 GPU.", "r²SCAN+U single point with band energies (16 atoms, 192 k-points, bands at 71 k-points, spin-polarised): 2.3 min on 4 vCPUs (AMD EPYC 7R43).", "Together these used 79 vCPU-minutes and 4 s of an H100."]}}